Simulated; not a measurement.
{"what": "The passage of one F atom through graphene with no defect.", "series": ["Non-metal atoms through graphene with no defect (the atom changes)", "F atoms through openings in graphene (the opening changes)", "F atoms through sheets with no defect (the sheet changes)"], "method": "Plane-wave PAW DFT in VASP 6.6.1, with Gaussian smearing of 0.05 eV, and a correction of the energy for the cell's dipole. Structures, and every value that names no other method, are from r²SCAN+rVV10 on a shifted 2×2 k-mesh, at its own lattice constant. Structures, paths and vibrations are on quicker settings (450 eV, coarser grids and softer datasets), and the values under energies are single points at 500 eV. At each minimum and top the next lower total moment was tried too. So was the next higher, if the free guest and the empty sheet have that much, if moments were opposed, or if the gap for turning a spin was under 1.2 eV. Where a low-lying state had two or more unpaired electrons on separate atoms, one start with those opposed was tried as well. The values of HSE06+D3(BJ), rev-vdW-DF2, RPBE+D3(0) are single points at those structures, from r²SCAN+rVV10's lowest spin state and any of another total within 0.4 eV, and not their own minima or saddles. D3 is added by the library dftd3, with no three-body term. Each value under energies includes the change that r²SCAN+rVV10 gave on a shifted 4×4 k-mesh. The periodic cell is neutral, with one guest, and the sheet free-standing, with no substrate or field. Spin is collinear, with no spin–orbit coupling. Energies are static, with no zero-point or thermal terms, except where they say so.", "search": "The learned potential PET-MAD-S 1.6 proposed the structures: it dropped the atom on up to ten spots of each face (or of one, where they're alike) and put it at 16 random places in the sheet, all within 2.3 Å of the cell's middle, and relaxed 3 ways through, of which 1 had its minima relaxed in DFT. The minima and tops given here were then relaxed in r²SCAN+rVV10, with every atom free and the cell fixed, by our own optimiser. A hop's images were roughly relaxed across it, each with a spring to its proposed place, and its saddle was then converged with no spring. A saddle's order was tested only in the guest's own vibrations. The atom was also dropped on any of the usual sites that those lacked in r²SCAN+rVV10 itself, and straight over the potential's best landing if that lay within the sheet and no other drop had reached it. The path is the lowest over all those hops, which may be joined through copies by symmetry. Hops that looked far lower than the highest weren't climbed. No path was tried on which the atom stays behind in place of one of the sheet's, or carries one away, so a lower route may exist.", "lab_check": "This kind missed its only measured barrier: r²SCAN+rVV10 gives 4.2 eV for H through flat graphene, four times the 1.0 eV that one lab infers for it (Sun et al., arXiv:1912.09220), perhaps of another process. H's binding to graphene is within 3% of a value inferred from its lifetime on graphite, and Si's bond in graphene's vacancy within 4% of its imaged length. Six of seven observed sites or moments are right. The exception is H on h-BN, which is seen on B in a thin film, and here rests unbonded. Nothing is checked for the chalcogenides, or for a barrier at a defect.", "known_errors": "The search can miss a lower path or minimum. Two random cases that were searched again, harder and from another seed, gave the same within 1 meV, which is too few to say how often. The cell's size is still untested for atoms. The other functionals are at the main one's lattice constant, so part of their spread is strain. In graphene and h-BN, RPBE gains about 0.8 eV for each Å by which the sheet's bonds lengthen in all, which can be most of a low barrier, and rev-vdW-DF2 a third of that. ", "definitions": "A minimum counts if the guest has pulled none of the sheet's atoms from its place, or else only where no other was found. A landing is the lowest such one that an atom dropped from that side relaxed into, which can lie within the sheet, or any lower one on the paths at over 0.5 Å from the middle on that side, if the way from there has the same top. A barrier is the path's top over that landing, so it leaves out the energy to get away again afterwards. The binding energy is the free atom's and the empty sheet's, less that of the deepest minimum that counts, which needn't lie on the path. A height is over the sheet's middle plane, as that lies about the atom. ", "empty_sheet": {"cell": "C72", "lattice_constant_A": 2.456, "faces_are_alike": true, "widest_straight_channel_radius_to_the_nuclei_A": 1.42, "buckling_A": 0.02, "cell_moment_muB": 0}, "free_atom_moment_muB": {"r²SCAN+rVV10": 1.0, "HSE06+D3(BJ)": 1.0, "rev-vdW-DF2": 1.0, "RPBE+D3(0)": 1.0}, "outcome": "In r²SCAN+rVV10 the top lies 7.8 eV over the free atom, so a landed atom leaves the sheet more easily than it passes, unless leaving has as high a barrier, which wasn't calculated.", "energies": {"barrier_from_above_eV": {"r²SCAN+rVV10": 9.28, "HSE06+D3(BJ)": 9.41, "rev-vdW-DF2": 9.09, "RPBE+D3(0)": 9.13}, "binding_energy_eV": {"r²SCAN+rVV10": 1.51, "HSE06+D3(BJ)": 1.24, "rev-vdW-DF2": 1.89, "RPBE+D3(0)": 1.53}, "top_over_the_free_atom_eV": {"r²SCAN+rVV10": 7.77, "HSE06+D3(BJ)": 8.17, "rev-vdW-DF2": 7.2, "RPBE+D3(0)": 7.59}, "deepest_minimum_over_half_a_molecule_of_F₂_eV": {"r²SCAN+rVV10": -0.67, "HSE06+D3(BJ)": -0.48, "rev-vdW-DF2": -0.71, "RPBE+D3(0)": -0.56}, "top_over_half_a_molecule_of_F₂_eV": {"r²SCAN+rVV10": 8.61, "HSE06+D3(BJ)": 8.92, "rev-vdW-DF2": 8.38, "RPBE+D3(0)": 8.57}}, "agreement": {"barrier_from_above": "The 4 functionals span 0.32 eV (3% of r²SCAN+rVV10's value), and agree on the sign.", "binding_energy": "The 4 functionals span 0.65 eV (43% of r²SCAN+rVV10's value), and agree on the sign.", "top_over_the_free_atom": "The 4 functionals span 0.97 eV (12% of r²SCAN+rVV10's value), and agree on the sign."}, "the_guest's_vibrations_per_cm": {"about": "Harmonic, and negative where imaginary. The sheet is held still, so the top's lowest, which is taken as the one along the path, can be real. Those under about 100, or 200 for H, are within the noise.", "at_the_landing_from_above": [226, 231, 449], "at_the_top": [-307, 272, 982]}, "what_zero_point_energy_would_add_to_the_barrier_eV": 0.02, "rates": {"about": "Passages a second of an atom at the upper landing, by harmonic transition-state theory with no tunnelling: the prefactor times exp(−barrier/kT). The prefactor has only the guest's own vibrations and zero-point energy, with the sheet held still and soft or imaginary modes taken as at least 50 cm⁻¹, so it's rough, by a factor of ten or more. It leaves out getting away on the far side, and the atom's leaving, pairing or etching the sheet by easier ways.", "at_25_C": {"log10_of_the_prefactor_per_s": 12.2, "log10_of_the_rate_per_s": {"r²SCAN+rVV10": -144.7, "HSE06+D3(BJ)": -146.9, "rev-vdW-DF2": -141.5, "RPBE+D3(0)": -142.2}, "spread_in_decades": 5.4}, "at_400_C": {"log10_of_the_prefactor_per_s": 12.4, "log10_of_the_rate_per_s": {"r²SCAN+rVV10": -57.1, "HSE06+D3(BJ)": -58.1, "rev-vdW-DF2": -55.7, "RPBE+D3(0)": -56.0}, "spread_in_decades": 2.4}}, "landing_from_above": {"height_A": 1.76, "nearest_neighbours_A": {"C": [1.53]}, "moment_in_the_guest's_paw_sphere_muB": 0.07, "guest_bader_charge_e": -0.58, "largest_move_of_a_sheet_atom_A": 0.47, "cell_moment_muB": {"r²SCAN+rVV10": 0.99, "HSE06+D3(BJ)": 1.0, "rev-vdW-DF2": 0.0, "RPBE+D3(0)": 0.0}, "about_the_moments": "On the finer k-mesh r²SCAN+rVV10 gives the cell 0.33 μB, so these moments come partly from the coarser one."}, "top_of_the_path": {"height_A": -0.26, "nearest_neighbours_A": {"C": [1.38, 1.38]}, "moment_in_the_guest's_paw_sphere_muB": 0.0, "guest_bader_charge_e": -0.7, "largest_move_of_a_sheet_atom_A": 1.32, "sheet_bonds_opened": ["C–C from 1.42 to 2.73 Å"], "cell_moment_muB": {"r²SCAN+rVV10": 1.0, "HSE06+D3(BJ)": 1.0, "rev-vdW-DF2": 0.92, "RPBE+D3(0)": 0.96}, "energy_of_deforming_the_sheet_alone_eV": 9.07}, "path": {"about": "From above to below, in r²SCAN+rVV10 on the quicker settings and the coarser mesh. Energies count from the landing from above, and the images' include the smearing's entropy. Images are only roughly relaxed, on springs, and can lie a few per cent over a saddle. Of two humps in a hop that mirror each other only one was climbed.", "steps": [{"minimum_eV": 0.0, "height_A": 1.76, "nearest_neighbours_A": {"C": [1.53]}}, {"hop": "climbed", "top_eV": 9.22, "images_height_A": [1.76, 1.73, 1.5, 1.17, 0.54, -0.26, -0.58, -1.09, -1.55, -1.75, -1.76], "images_eV": [0.0, 0.26, 1.48, 4.02, 7.85, 9.22, 8.32, 5.84, 1.04, 0.25, 0.0], "images_cell_moment_muB": [1.0, 1.0, 1.0, 1.0, 1.0, 1.0, 0.0, 0.0, 1.0, 1.0, 1.0]}, {"minimum_eV": 0.0, "height_A": -1.76, "nearest_neighbours_A": {"C": [1.53]}}]}, "structures": {"about": "Cartesian positions in Å, from r²SCAN+rVV10, of the guest and then of 24 of the sheet's atoms about its way.", "cell": [[14.737, 0.0, 0.0], [-7.368, 12.762, 0.0], [0.0, 0.0, 14.0]], "empty": ["C 0.00 1.42 0.00", "C 1.23 0.71 0.01", "C -1.23 3.55 0.00", "C 0.00 2.84 0.00", "C 2.46 -2.84 0.00", "C 1.23 -0.71 0.01", "C 2.46 -1.42 0.01", "C 2.46 1.42 0.01", "C 3.68 0.71 0.01", "C 1.23 3.55 0.00", "C 2.46 2.84 0.01", "C 3.68 -0.71 0.01", "C -3.68 0.71 0.00", "C -2.46 -2.84 0.00", "C -1.23 -3.55 0.00", "C -3.68 -0.71 0.00", "C -2.46 -1.42 0.00", "C -2.46 1.42 0.00", "C -1.23 0.71 0.00", "C -2.46 2.84 -0.01", "C 0.00 -2.84 0.01", "C 1.23 -3.55 0.00", "C -1.23 -0.71 0.00", "C 0.00 -1.42 0.01"], "landing_from_above": ["F 0.00 -1.42 2.00", "C 0.00 1.42 0.08", "C 1.23 0.70 0.08", "C -1.23 3.54 -0.01", "C 0.00 2.83 0.02", "C 2.46 -2.84 0.08", "C 1.25 -0.70 0.15", "C 2.46 -1.41 0.08", "C 2.46 1.42 0.00", "C 3.69 0.71 -0.02", "C 1.23 3.54 -0.01", "C 2.46 2.84 -0.02", "C 3.69 -0.71 0.00", "C -3.69 0.71 -0.02", "C -2.46 -2.84 0.08", "C -1.22 -3.55 0.08", "C -3.69 -0.71 0.00", "C -2.46 -1.41 0.08", "C -2.46 1.42 0.00", "C -1.23 0.70 0.08", "C -2.46 2.84 -0.02", "C 0.00 -2.86 0.15", "C 1.22 -3.55 0.08", "C -1.25 -0.70 0.15", "C 0.00 -1.42 0.47"], "top_of_the_path": ["F -0.62 -1.07 -0.92", "C -0.06 1.39 -0.53", "C 1.23 0.64 -0.53", "C -1.24 3.54 -0.01", "C -0.03 2.80 -0.23", "C 2.56 -2.90 -0.10", "C 1.48 -0.80 -0.70", "C 2.62 -1.48 -0.25", "C 2.44 1.37 -0.22", "C 3.68 0.69 0.00", "C 1.21 3.52 -0.13", "C 2.44 2.81 -0.13", "C 3.75 -0.73 0.06", "C -3.79 0.77 -0.11", "C -2.46 -2.76 -0.54", "C -1.16 -3.51 -0.53", "C -3.85 -0.65 -0.26", "C -2.71 -1.33 -0.70", "C -2.59 1.53 -0.26", "C -1.43 0.88 -0.70", "C -2.51 2.89 0.05", "C 0.20 -3.01 -0.70", "C 1.36 -3.66 -0.25", "C -1.80 -0.38 -1.15", "C 0.57 -1.75 -1.14"]}, "run_times": ["r²SCAN+rVV10 relaxations of the perfect sheet's unit in VASP, at eight lattice constants (2 atoms): 292 s on 8 vCPUs (AMD EPYC).", "r²SCAN+rVV10 relaxation in VASP, with any trials of other spin states, 5 runs (72 to 73 atoms): 331 to 15,327 s each on 16 vCPUs (AMD EPYC, Intel Xeon).", "a search for resting places and paths, by the learned potential PET-MAD-S 1.6 (73 atoms): 397 s on 8 vCPUs (AMD EPYC).", "r²SCAN+rVV10 relaxation of one image across its path, in VASP, 11 runs (73 atoms): 1,035 to 7,422 s each on 16 vCPUs (AMD EPYC, Intel Xeon).", "r²SCAN+rVV10 search for a saddle in VASP, with the guest's vibrations and any trials of other spin states there (73 atoms): 6,616 s on 16 vCPUs (AMD EPYC).", "single points in VASP, with any trials of other spin states, by r²SCAN+rVV10, rev-vdW-DF2, RPBE+D3(0), 3 runs (72 to 73 atoms): 2,871 to 9,947 s each on 16 vCPUs (AMD EPYC, Intel Xeon).", "single points in VASP, with any trials of other spin states, by r²SCAN+rVV10, HSE06+D3(BJ), 3 runs (72 to 73 atoms): 2,359 to 6,308 s each on 32 vCPUs (AMD EPYC, Intel Xeon).", "single points in VASP, with any trials of other spin states, by r²SCAN+rVV10, 2 runs (72 to 73 atoms): 4,481 to 4,918 s each on 16 vCPUs (AMD EPYC).", "the guest's vibrations by finite differences, in r²SCAN+rVV10, in VASP (73 atoms): 2,468 s on 16 vCPUs (AMD EPYC).", "single points in VASP, with any trials of other spin states, by r²SCAN+rVV10, rev-vdW-DF2, RPBE+D3(0), 2 runs (1 to 2 atoms): 195 to 366 s each on 8 vCPUs (AMD EPYC).", "single points in VASP, with any trials of other spin states, by r²SCAN+rVV10, HSE06+D3(BJ), 2 runs (1 to 2 atoms): 161 to 342 s each on 8 vCPUs (AMD EPYC).", "single points in VASP, with any trials of other spin states, by r²SCAN+rVV10 (1 atoms): 207 s on 8 vCPUs (AMD EPYC).", "r²SCAN+rVV10 relaxation in VASP, with any trials of other spin states (2 atoms): 161 s on 8 vCPUs (Intel Xeon)."]}